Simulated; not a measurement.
{"formula": "Zr2AgZn", "space_group": "P4/mmm", "property": "plasma frequency and Fermi velocity", "method": {"name": "r²SCAN", "program": "The DFT code and BoltzTraP2 26.3.1", "known_error": "In our tests on 28 metals, its plasma frequencies missed the measured ones by 13% in the median and were mostly too high, most of all in the magnets Fe and FeSn, at 1.7 and 2.6 times the measured."}, "notes": ["BoltzTraP2 interpolated the bands from 594 irreducible k-points. The sums over the Fermi surface are at 300 K, without spin–orbit coupling. The plasma frequency is Drude's, unscreened. All electrons are taken to have one mean free path λ, which isn't calculated. Correlations that make electrons heavier are left out."], "values": {"plasma_frequency_eV": 4.78, "rms_fermi_velocity_1e5_m_per_s": 4.63, "resistivity_times_mean_free_path_1e-16_ohm_m2": 10.9, "lowest_plasma_frequency_eV": 4.06, "highest_plasma_frequency_eV": 5.1, "resistivity_times_mean_free_path_along_best_axis_1e-16_ohm_m2": 9.36, "resistivity_times_mean_free_path_along_worst_axis_1e-16_ohm_m2": 16.1}, "structure": {"cell": {"a": 3.107, "c": 7.899}, "sites": [["Zr", "2g", 0, 0, 0.2638], ["Ag", "1c", 0.5, 0.5, 0], ["Zn", "1d", 0.5, 0.5, 0.5]], "relaxed_in": "r²SCAN", "starting_structure": "a calculated one from the Alexandria database"}, "ground_state": {"method": "r²SCAN", "program": "dft", "energy_above_hull_meV_per_atom": 83, "magnetic_order": "none"}, "notes_on_the_results": {"notes": ["The plasma frequency is 5.10 eV in the ab plane and 4.06 along c, with a root mean square of 4.78. On their own k-mesh, these sums have 0.78 states per eV and atom at the Fermi level.", "The resistivity times λ is 9.36 × 10⁻¹⁶ Ω m² in the ab plane and 16.1 along c, with a harmonic mean of 10.9."]}, "run_times": {"this_property": ["r²SCAN single point with band energies, 5 runs (4 atoms, 588 k-points): from 8 s (bands at 105 k-points) to 13 s (bands at 320 k-points) on 4 vCPUs (AMD EPYC), summing to 55 s.", "BoltzTraP2, band interpolation and Boltzmann transport, 3 runs (4 atoms, 5 bands): from 9 s (105 irreducible k-points) to 11 s (594 irreducible k-points) on 4 vCPUs (AMD EPYC), summing to 29 s.", "Together these used 5.6 vCPU-minutes."]}}